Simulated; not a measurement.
{"formula": "La2SnGe", "space_group": "P2_1/m", "property": "Bader charges", "method": {"name": "r²SCAN, with Bader's analysis of the density", "program": "our DFT code", "known_error": "In our tests on over 100 crystals, our DFT code's and VASP's mean charges of an element differed by 0.01 e in the median, and by about 0.3 e at most, in perchlorates, where our DFT code's match a calculation with all the electrons."}, "notes": ["A Bader charge is not an oxidation state: in a salt it's usually smaller, and in an alloy it also counts how the atoms share the space.", "Our own script averages the atoms' charges, and gives any maximum of the density on a bond between two like atoms of a non-metal or metalloid to those atoms.", "Electrons between the atoms, as in an electride, count as an atom's unless the density has a maximum there.", "The values leave out spin–orbit coupling."], "structure": {"cell": {"a": 6.323, "b": 4.269, "c": 9.212, "beta": 107.09}, "sites": [["La", "2e", 0.1951, 0.25, 0.4238], ["La", "2e", 0.7176, 0.25, 0.9382], ["Sn", "2e", 0.6274, 0.25, 0.2893], ["Ge", "2e", 0.1225, 0.25, 0.7932]], "relaxed_in": "r²SCAN", "starting_structure": "a calculated one from the Alexandria database"}, "values": {"mean_charges_e": {"La": 1.3, "Sn": -1.18, "Ge": -1.41}, "mean_basin_volumes_Å3": {"La": 26.1, "Sn": 35.4, "Ge": 31.2}}, "ground_state": {"method": "r²SCAN", "program": "our DFT code", "energy_above_hull_meV_per_atom": 23, "magnetic_order": "none"}, "run_times": {"this_property": ["Our DFT code, r²SCAN single point with Bader charges (8 atoms, 378 k-points): 17 s on 16 vCPUs (AMD EPYC)."]}}